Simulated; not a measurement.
{"formula": "Rb2PbSnO4", "space_group": "Pmn2_1", "property": "spin–orbit splittings at the band edges", "method": {"name": "r²SCAN with spin–orbit coupling", "program": "dft", "known_error": "In our tests on 11 semiconductors with no atom heavier than tellurium, r²SCAN's split-off energies were typically 5% under the measured ones (in Carrier and Wei, arXiv:cond-mat/0403409), while its gaps are usually too narrow, and its spin splittings have had only one test against measurement (Sakano et al., arXiv:1205.3005)."}, "notes": ["The bands, and so the gap, were made self-consistent with spin–orbit coupling, with no atom moved.", "Coordinates of k are in the reciprocal axes of the conventional cell.", "The remaining notes are on the crystal's structure and ground state.", "The gap in r²SCAN is typically 20 to 30% too narrow, by our tests.", "With spin–orbit coupling a gap in r²SCAN is usually too narrow, so it needn't be nearer the real one than the gap without."], "structure": {"cell": {"a": 8.334, "b": 7.097, "c": 5.911}, "sites": [["Rb", "4b", 0.2413, 0.1784, 0], ["Pb", "2a", 0, 0.704, 0.004], ["Sn", "2a", 0, 0.3614, 0.5242], ["O", "2a", 0, 0.4271, 0.8524], ["O", "2a", 0, 0.6028, 0.3557], ["O", "4b", 0.1992, 0.2211, 0.4802]], "relaxed_in": "r²SCAN", "starting_structure": "a calculated one from the Alexandria database"}, "values": {"r²SCAN_gap_without_the_coupling_eV": 2.99, "r²SCAN_gap_with_the_coupling_eV": 2.84, "valence_top_at": "near k = (0.46, 0.5, 0.04)", "conduction_bottom_at": "near k = (0.5, 0.5, 0.06)", "valence_spin_splitting_meV": 5, "conduction_spin_splitting_meV": 69, "conduction_spin_splitting_coefficient_α_eV_Å": 0.52}, "ground_state": {"method": "r²SCAN", "program": "dft", "energy_above_hull_meV_per_atom": 77, "magnetic_order": "none"}, "notes_on_the_results": {"notes": ["Without the coupling, neither edge is a threefold level that lies clear of the other bands, so no split-off energy is given.", "Spins at the valence edge: the band's two branches lie 5.4 meV apart. The edge lies 0.054 Å⁻¹ from the zone-boundary point k = (0.5, 0.5, 0), where time reversal makes them meet, and 5.0 meV higher than the band there. At that point the level is fourfold, or nearly, so no one linear coefficient describes it. In the directions that were tried, a step of 0.004 Å⁻¹ parts the two levels nearest the gap as an α of up to 0.06 eV Å would, which doesn't count.", "Spins at the conduction edge: the band's two branches lie 69 meV apart. The edge lies 0.066 Å⁻¹ from the zone-boundary point k = (0.5, 0.5, 0), where time reversal makes them meet, and 17 meV lower than the band there. Near that point they part by 2αk, with a linear coefficient α of 0.52 eV Å along [0 0 1], 0.27 along [1 0 0], and next to nothing at right angles to both. The spins keep mostly to one axis, along [0 1 0]. Their component along it makes up 100% of their squared length, with each direction of k weighted by its splitting squared. But the spin–orbit field that splits the branches keeps less to one axis than the spins do, since they follow it more fully along some axes than along others. The field's share, which is the largest α² over the sum of α² along α's three principal axes, is 78%, and counts as the overall share. Rashba's pattern makes up 50% of the spins' squared length, with the same weights."]}, "run_times": {"this_property": ["r²SCAN+SOC single point with band energies (16 atoms, 36 k-points, with a search for the band edges over many further k-points): 98 s on 16 vCPUs (Intel Xeon)."]}}